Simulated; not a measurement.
{"formula": "Ta2O5", "space_group": "Cm", "property": "electric field gradients and quadrupole couplings", "method": {"name": "r²SCAN", "program": "dft", "known_error": "In our tests on 74 crystals, 83 quadrupole couplings of various elements lay typically 10% from the measured ones, and within 25% four times in five, though small ones can be far off."}, "notes": ["The gradients are for atoms at rest. Vzz is the tensor's principal value of largest size. A coupling is the size of eQVzz/h, for the isotope's tabulated quadrupole moment Q (Stone, IAEA, INDC(NDS)-0833, 2021). A site's number counts its element's sites in the structure's order.", "Spin–orbit coupling is left out, which can move the gradients at and beside Ta. In our tests it moved some heavy elements' by next to nothing, and Bi's in Bi₂Se₃ by over half.", "The remaining notes are on the crystal's structure and ground state.", "In a wide-gap oxide of Ti, V, Nb, Ta, Mo or W, the gap in r²SCAN is typically 0 to 15% below the measured edge of absorption, by our tests."], "caution": "Some of these results are doubtful; see the notes after them.", "structure": {"cell": {"a": 12.646, "b": 6.989, "c": 7.149, "beta": 121.84}, "sites": [["Ta", "2a", 0, 0, 0], ["Ta", "2a", 0.0483, 0, 0.5536], ["Ta", "2a", 0.4796, 0, 0.4523], ["Ta", "2a", 0.5438, 0, 0.0457], ["Ta", "4b", 0.2739, 0.2641, 0.0405], ["O", "2a", 0.0739, 0, 0.3191], ["O", "2a", 0.3158, 0, 0.161], ["O", "2a", 0.5091, 0, 0.7394], ["O", "2a", 0.5946, 0, 0.3662], ["O", "2a", 0.7285, 0, 0.1449], ["O", "2a", 0.8262, 0, 0.9456], ["O", "2a", 0.9562, 0, 0.7042], ["O", "4b", 0.1249, 0.208, 0.0603], ["O", "4b", 0.165, 0.1948, 0.737], ["O", "4b", 0.4239, 0.2005, 0.9943], ["O", "4b", 0.4255, 0.269, 0.3751]], "relaxed_in": "r²SCAN", "starting_structure": "a calculated one from the Materials Project"}, "values": {"sites": {"Ta1": {"Vzz_1e21_V_per_m2": -44.8, "asymmetry": 0.74, "isotope": "181Ta", "quadrupole_coupling_size_MHz": 3433, "highest_NQR_line_MHz": 693}, "Ta2": {"Vzz_1e21_V_per_m2": -37.8, "asymmetry": 0.24, "isotope": "181Ta", "quadrupole_coupling_size_MHz": 2899, "highest_NQR_line_MHz": 617}, "Ta3": {"Vzz_1e21_V_per_m2": 41.8, "asymmetry": 0.69, "isotope": "181Ta", "quadrupole_coupling_size_MHz": 3200, "highest_NQR_line_MHz": 651}, "Ta4": {"Vzz_1e21_V_per_m2": -18.6, "asymmetry": 0.51, "isotope": "181Ta", "quadrupole_coupling_size_MHz": 1422, "highest_NQR_line_MHz": 296}, "Ta5": {"Vzz_1e21_V_per_m2": 14.6, "asymmetry": 0.74, "isotope": "181Ta", "quadrupole_coupling_size_MHz": 1118, "highest_NQR_line_MHz": 226}, "O1": {"Vzz_1e21_V_per_m2": 1.43, "asymmetry": 0.08, "Vzz_axis": "at 22° to its shortest bond (to Ta)", "isotope": "17O", "quadrupole_coupling_size_MHz": 0.884, "highest_NQR_line_MHz": 0.265}, "O2": {"Vzz_1e21_V_per_m2": -5.38, "asymmetry": 0.19, "Vzz_axis": "at 87° to its shortest bond (to Ta)", "isotope": "17O", "quadrupole_coupling_size_MHz": 3.33, "highest_NQR_line_MHz": 0.993}, "O3": {"Vzz_1e21_V_per_m2": 3.22, "asymmetry": 0.04, "Vzz_axis": "towards a neighbouring Ta", "isotope": "17O", "quadrupole_coupling_size_MHz": 1.99, "highest_NQR_line_MHz": 0.598}, "O4": {"Vzz_1e21_V_per_m2": 3.39, "asymmetry": 0.3, "Vzz_axis": "along c", "isotope": "17O", "quadrupole_coupling_size_MHz": 2.1, "highest_NQR_line_MHz": 0.618}, "O5": {"Vzz_1e21_V_per_m2": -1.81, "asymmetry": 0.76, "Vzz_axis": "at 66° to its shortest bond (to Ta)", "isotope": "17O", "quadrupole_coupling_size_MHz": 1.12, "highest_NQR_line_MHz": 0.309}, "O6": {"Vzz_1e21_V_per_m2": 1.93, "asymmetry": 0.3, "Vzz_axis": "towards a neighbouring Ta", "isotope": "17O", "quadrupole_coupling_size_MHz": 1.19, "highest_NQR_line_MHz": 0.352}, "O7": {"Vzz_1e21_V_per_m2": -0.63, "asymmetry": 0.22, "Vzz_axis": "at 89° to its shortest bond (to Ta)", "isotope": "17O", "quadrupole_coupling_size_MHz": 0.388, "highest_NQR_line_MHz": 0.115}, "O8": {"Vzz_1e21_V_per_m2": -3.87, "asymmetry": 0.86, "Vzz_axis": "at 85° to its shortest bond (to Ta)", "isotope": "17O", "quadrupole_coupling_size_MHz": 2.4, "highest_NQR_line_MHz": 0.648}, "O9": {"Vzz_1e21_V_per_m2": -3.11, "asymmetry": 0.42, "Vzz_axis": "at 78° to its shortest bond (to Ta)", "isotope": "17O", "quadrupole_coupling_size_MHz": 1.92, "highest_NQR_line_MHz": 0.559}, "O10": {"Vzz_1e21_V_per_m2": 3.09, "asymmetry": 0.83, "Vzz_axis": "at 21° to its shortest bond (to Ta)", "isotope": "17O", "quadrupole_coupling_size_MHz": 1.91, "highest_NQR_line_MHz": 0.521}, "O11": {"Vzz_1e21_V_per_m2": -4.18, "asymmetry": 0.28, "Vzz_axis": "at 78° to its shortest bond (to Ta)", "isotope": "17O", "quadrupole_coupling_size_MHz": 2.58, "highest_NQR_line_MHz": 0.764}}}, "ground_state": {"method": "r²SCAN", "program": "dft", "energy_above_hull_meV_per_atom": 56, "magnetic_order": "none"}, "notes_on_the_results": {"notes": ["By Löwdin's projections, O11's p orbital along the axis of Vzz holds 1.72 electrons, and the two across it 1.63 each on average; O2's p orbital along the axis of Vzz holds 1.74 electrons, and the two across it 1.61 each on average; O8's p orbital along the axis of Vzz holds 1.71 electrons, and the two across it 1.62 each on average. These counts move charge from anions to cations, so they compare only between sites with like neighbours, and to about 0.03 electron. In our tests an imbalance of under 0.2 electron followed the gradient poorly.", "Where the asymmetry is near 1, Vzz's sign and axis say little.", "The remaining notes are on the crystal's structure and ground state.", "The crystal's relaxation began in space group P1 with 21 atoms in the primitive cell, and ended within 0.03 Å of the higher symmetry of space group Cm.", "The crystal lies 56 meV per atom above another structure of this formula, one built by analogy with a form of Nb₂O₅, in space group C2/c.", "Another structure of this formula, one from the Materials Project in space group C2/m, lies 42 meV per atom below the crystal."]}, "run_times": {"this_property": ["r²SCAN single point with electric field gradients (21 atoms, 150 k-points): 20 s on 16 vCPUs (AMD EPYC).", "r²SCAN single point (21 atoms, 150 k-points): 26 s on 16 vCPUs (AMD EPYC).", "Together these used 12 vCPU-minutes."]}}